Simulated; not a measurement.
{"formula": "ZnInPS", "space_group": "R3m", "property": "quasiparticle band gap", "method": {"name": "G₀W₀ from r²SCAN, without phonons or spin–orbit coupling, but for the values that name the coupling", "program": "dft", "known_error": "In our tests on 16 semiconductors with heavy atoms, none an oxide, G₀W₀ from r²SCAN missed the measured band gap by 0.2 eV on average without spin–orbit coupling, and by 0.13 with it."}, "notes": ["For the gap with spin–orbit coupling, each band edge is moved as the coupling moves it in r²SCAN.", "The DFT code gives the quasiparticle levels, and our own scripts extrapolate them in plane waves and k-points and interpolate them onto a denser mesh of k-points."], "values": {"band_gap_eV": 1.85, "gap_type": "direct", "valence_top_at": "Γ", "conduction_bottom_at": "Γ", "least_direct_gap_eV": 1.85, "numerical_error_eV": 0.06, "quasiparticle_weight_at_valence_top": 0.77, "quasiparticle_weight_at_conduction_bottom": 0.8, "gap_between_the_same_states_in_r²SCAN_eV": 1.25, "gap_between_the_same_states_with_bare_exchange_eV": 6.8, "band_gap_with_spin_orbit_eV": 1.82, "least_direct_gap_with_spin_orbit_eV": 1.82}, "structure": {"cell": {"a": 4.033, "c": 19.538}, "sites": [["Zn", "3a", 0, 0, 0], ["In", "3a", 0, 0, 0.4977], ["P", "3a", 0, 0, 0.1196], ["S", "3a", 0, 0, 0.6279]], "relaxed_in": "r²SCAN", "starting_structure": "a calculated one from the Alexandria database"}, "ground_state": {"method": "r²SCAN", "program": "dft", "energy_above_hull_meV_per_atom": 67, "band_gap_eV": 1.24, "magnetic_order": "none"}, "notes_on_the_results": {"notes": ["On 196 k-points, with the screening and the empty bands cut off at 100 eV, G₀W₀'s gap is an unconverged 1.80 eV. Extrapolating the mesh, from 128 and 196 points, changes that by +0.02 eV. Extrapolating the basis, by runs with harder PAW files and cutoffs of up to 400 eV on a coarser mesh, and by a remainder that is fitted to higher cutoffs in small cells, changes it by +0.04 eV. The numerical error is about ±0.06 eV, mostly from the basis."]}, "run_times": {"this_property": ["G₀W₀@r²SCAN quasiparticle energies with their ground state, 5 runs (4 atoms): from 7 s (4 k-points, 226 bands, 100 eV screening cutoff) to 30 s (128 k-points, 226 bands, 100 eV screening cutoff) on 4 vCPUs (Intel Xeon), summing to 85 s.", "G₀W₀@r²SCAN quasiparticle energies with their ground state (4 atoms, 196 k-points, 226 bands, 100 eV screening cutoff): 16 s on 16 vCPUs (AMD EPYC).", "r²SCAN single point with band energies (4 atoms, 108 k-points, bands at 42 k-points): 4 s on 4 vCPUs (AMD EPYC 9R45).", "r²SCAN+SOC single point with band energies (4 atoms, 108 k-points, with a search for the band edges over many further k-points): 10 s on 4 vCPUs (Intel Xeon Platinum 8488C).", "Together these used 11 vCPU-minutes."]}}